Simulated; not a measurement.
{"formula": "Zn4B2S6O25", "space_group": "P-3", "property": "electronic permittivity and Born charges", "method": {"name": "HSE06 perturbation theory, with the ions held, on the structure from r²SCAN", "program": "dft", "known_error": "In our tests of HSE06 on 19 crystals without moments, the electronic permittivity was typically 2% from the measured one, and at worst 35% too low."}, "notes": ["The indices and the reflectance, at normal incidence, hold well below the gap and above the vibrations, and the polarisability is by Clausius and Mossotti's relation. A single permittivity is a mean over directions, and the single index and the reflectance follow from the mean electronic permittivity. The principal indices are listed lowest first, and the birefringence is their spread.", "Tensors have x along a and y in the plane of a and b, and a Born tensor is that of the atom at its site's listed position, with a row for each direction of the field. An element's sites are numbered in the structure's order.", "The structure's stability wasn't tested in HSE06.", "The remaining notes are on the crystal's structure and ground state.", "The gap in r²SCAN is typically 20 to 30% too narrow, by our tests."], "structure": {"cell": {"a": 8.004, "c": 7.501}, "sites": [["Zn", "2d", "1/3", "2/3", 0.0418], ["Zn", "2d", "1/3", "2/3", 0.4501], ["B", "2c", 0, 0, 0.1797], ["S", "6g", 0.0402, 0.3514, 0.7479], ["O", "1a", 0, 0, 0], ["O", "6g", 0.0596, 0.8664, 0.2613], ["O", "6g", 0.1187, 0.6035, 0.2466], ["O", "6g", 0.1571, 0.4187, 0.9096], ["O", "6g", 0.1524, 0.4268, 0.5854]], "relaxed_in": "r²SCAN", "starting_structure": "a calculated one from the Open Quantum Materials Database"}, "values": {"electronic_permittivity": 2.64, "refractive_index": 1.63, "principal_refractive_indices": [1.621, 1.629, 1.629], "birefringence": 0.008, "reflectance_below_the_gap": 0.057, "electronic_polarisability_Å3_per_formula_unit": 35.2, "electronic_permittivity_tensor": [[2.65, 0, 0], [0, 2.65, 0], [0, 0, 2.63]], "born_charges_e": [{"site": "Zn1", "mean": 2.58, "tensor": [[2.54, 0.21, 0], [-0.21, 2.54, 0], [0, 0, 2.65]]}, {"site": "Zn2", "mean": 2.62, "tensor": [[2.53, 0.19, 0], [-0.19, 2.53, 0], [0, 0, 2.8]]}, {"site": "B", "mean": 2.92, "tensor": [[2.92, 0.57, 0], [-0.57, 2.92, 0], [0, 0, 2.92]]}, {"site": "S", "mean": 3.82, "tensor": [[4.0, -0.47, -0.04], [0.47, 3.87, -0.04], [0.04, -0.35, 3.6]]}, {"site": "O1", "mean": -1.76, "tensor": [[-1.06, -0.12, 0], [0.12, -1.06, 0], [0, 0, -3.16]]}, {"site": "O2", "mean": -1.64, "tensor": [[-1.25, 0.62, -0.2], [0.63, -2.71, 0.29], [-0.25, 0.39, -0.96]]}, {"site": "O3", "mean": -1.65, "tensor": [[-2.72, 0.12, 0.03], [0.06, -0.95, 0.02], [-0.01, 0.04, -1.28]]}, {"site": "O4", "mean": -1.46, "tensor": [[-1.21, -0.26, -0.51], [-0.4, -1.42, -0.66], [-0.5, -0.45, -1.76]]}, {"site": "O5", "mean": -1.48, "tensor": [[-1.19, -0.26, 0.5], [-0.4, -1.39, 0.73], [0.48, 0.59, -1.87]]}]}, "ground_state": {"method": "r²SCAN", "program": "dft", "energy_above_hull_meV_per_atom": 0, "magnetic_order": "none"}, "run_times": {"this_property": ["HSE06 single point (37 atoms, 9 k-points): 42 s on 16 vCPUs (Intel Xeon).", "HSE06 DFPT permittivity and Born charges with their ground state (37 atoms, 9 k-points, further k-points of its own for the field's response): 1.8 min on 16 vCPUs (Intel Xeon).", "Together these used 41 vCPU-minutes."]}}